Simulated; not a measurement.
{"material": "amorphous WO₃", "defect": "Ce in place of W", "method": "These results are calculated by density functional theory, in the hybrid HSE06 unless a key names another functional. The film is modelled by 6 periodic cells, with no surface, which were chosen from 7 for a low energy and a wide gap. First the learned potential PET-MAD-S 1.6 quenched them from the melt at about 70 K/ps, with springs to keep hot anions from pairing. r²SCAN then aged each by keeping whichever of over 100 local disturbances lowered it, and r²SCAN+rVV10 relaxed it to zero stress. Plain r²SCAN then relaxed its atoms once more. Each site is a random W atom of a cell. The film only relaxes about the defect, and isn't melted or annealed with it, so an impurity that was there during growth may be bonded otherwise. Our plane-wave PAW DFT code relaxed each charge at fixed volume and spin, first in r²SCAN (500 eV) from distorted starts and from the neighbouring charges' structures, and then in HSE06 (450 eV) from the best of those, at Γ. Spin–orbit coupling and zero-point motion are left out. Charged cells have Kumagai and Oba's correction, and vertical levels that of Gake et al., both in our own code, with the film's dielectric constants from perturbation theory in r²SCAN, at Γ in one to three of its cells.", "known_error": "In our tests, mostly on vacancies, H and main-group guests in oxides and nitrides, a site's thermodynamic level in HSE06 moved by 0.05 eV in VASP at the same structures (root mean square), by 0.2 in a cell four times as large, and by 0.2 with 60% more starts, which moved a mean of six sites by 0.1. Most hardly moved, and a few by 1 eV or more. Those starts moved HSE06's vertical levels by 0.4 eV, and formation energies in both HSE06 and r²SCAN by 0.2, apart from two sites in Si₃N₄. Where we compared them, HSE06's gaps of such cells lay from about 1.5 eV under measured ones (SiO₂ and AlN) to about 1 over (Nb₂O₅), so whether a level near an edge is in a real film's gap isn't settled.", "check_against_measurements": "In HSE06, eleven vertical levels in amorphous oxides were 0.9 eV from measured absorption, photoemission and detrapping energies (root mean square), which misses our bar of 0.6, though an absorption also has the attraction that these leave out. The error in a change was 1.2 eV, against 2.1 for predicting none. HSE06's thermodynamic levels in two silicate glasses failed against redox potentials in melts: under 80% of pairs were in order, and changes were worse than predicting none. A melt compensates each charge and these cells don't, and the errors follow the defect's charge, by about 1 eV for each unit.", "definitions": "A level is the Fermi level at which two relaxed charges are equal in energy, whatever barrier lies between them. A vertical level keeps the atoms of its first charge, and has no attraction between electron and hole. Each method's edges are its own highest filled and lowest empty levels of the same cell with nothing added. They can be tail states, and they and the film's own traps can lie on the miscoordinated atoms that a fast quench leaves. U is the level at which a charge gains an electron less that at which it loses one. It is given only at sites where every carrier is on or beside the defect, and the spin on the Ce changes in both steps with no bond between anions made or broken, so its mean needn't be the difference of the mean levels. A carrier counts as spread if under about half of it lies in a sphere of 15 atoms' volume. So small a cell can't hold a shallow, hydrogen-like state. A state with no unpaired electron is spin-restricted. Each method has its own state of each charge, which is the lowest that it found, except that one with a spread carrier has to be 0.7 eV lower to count, and one with a carrier trapped elsewhere 0.5 eV. Charges that weren't tried can be lower, as the film itself can trap further carriers. A bond is any contact within 0.45 Å of the covalent radii's sum that no third atom bridges at over 80°. Formation energies have the Fermi level at the method's own valence edge, and exchange atoms with fcc Ce and bcc W. They leave out what the glass itself gained, where undoing the defect shows a gain. If the Ce held all the change, its formal valence would be the charge plus 6. An atom's spin or share is that in its Voronoi cell.", "charges_tried": ["0", "−1", "−2", "−3"], "site": "6 of 6", "place_angstrom": [10.35, 13.43, 9.11], "bonds_of_the_W_that_was_there_in_r2scan": "O at 1.70, O at 1.76, O at 1.82, O at 1.85 Å", "the_host_cells_atoms_by_number_of_bonds_in_r2scan": {"O": {"1": 21, "2": 57, "3": 3}, "W": {"4": 4, "5": 10, "6": 13}}, "structure_before_relaxing_made_from_the_r2scan_host": {"lattice_angstrom": [[12.818, -0.626, 0.386], [-0.634, 13.418, -0.146], [0.397, -0.143, 13.068]], "positions_angstrom": {"O1": [1.51, 5.16, 4.54], "O2": [4.55, 10.48, 3.05], "O3": [9.74, 9.79, 2.03], "O4": [10.99, 12.22, 1.37], "O5": [0.11, 6.34, 6.6], "O6": [12.67, 10.28, 1.4], "O7": [3.08, 13.55, 7.87], "O8": [0.74, 8.16, 2.77], "O9": [7.07, 10.0, 2.17], "O10": [9.64, 12.09, 12.38], "O11": [1.46, 9.26, 10.87], "O12": [0.06, 8.62, 5.39], "O13": [5.07, 10.85, 0.42], "O14": [7.03, 4.53, 1.47], "O15": [9.37, 3.43, 2.21], "O16": [4.3, 1.3, 5.7], "O17": [1.73, 8.74, 7.62], "O18": [1.25, 0.39, 7.02], "O19": [3.68, 3.66, 4.48], "O20": [5.0, 13.12, 2.47], "O21": [11.99, 0.79, 12.95], "O22": [4.02, 8.7, 11.58], "O23": [7.78, 6.25, 3.57], "O24": [12.68, 12.21, 3.57], "O25": [4.4, 11.35, 11.08], "O26": [12.05, 1.22, 8.35], "O27": [1.98, 10.83, 3.9], "O28": [2.11, 11.34, 6.67], "O29": [3.83, 9.26, 5.94], "O30": [6.47, 2.17, 0.2], "O31": [-1.19, 9.17, 7.66], "O32": [0.16, 3.59, 6.24], "O33": [1.64, 0.34, 9.79], "O34": [12.13, 8.07, 13.01], "O35": [10.97, 7.43, 2.47], "O36": [5.68, 8.25, 3.86], "O37": [4.65, 11.35, 7.49], "O38": [1.65, 1.95, 4.9], "O39": [4.26, 2.11, 2.54], "O40": [10.07, 9.41, 12.48], "O41": [11.84, 9.55, 3.78], "O42": [2.25, 11.33, 9.26], "O43": [6.48, 0.33, 7.08], "O44": [8.61, 3.79, -0.59], "O45": [3.12, 0.14, 3.64], "O46": [8.27, 9.63, 4.52], "O47": [7.62, 7.46, 6.26], "O48": [11.5, 10.67, 6.2], "O49": [10.76, 1.0, 2.56], "O50": [3.85, 9.32, 8.99], "O51": [3.88, 8.53, 1.45], "O52": [2.83, 11.77, 1.5], "O53": [11.77, -0.79, 10.61], "O54": [11.85, 0.47, 5.69], "O55": [2.2, 6.17, 1.03], "O56": [5.01, 5.5, 3.34], "O57": [4.21, 12.28, 4.95], "O58": [10.28, 10.19, 9.89], "O59": [10.66, 4.45, 6.4], "O60": [8.38, 12.39, 1.83], "O61": [3.65, 6.07, 6.01], "O62": [10.01, 11.61, 3.8], "O63": [8.9, 14.14, 9.65], "O64": [2.97, 7.12, 3.47], "O65": [6.19, 7.43, 1.42], "O66": [2.41, 10.97, 12.31], "O67": [12.0, 5.85, 4.47], "O68": [-0.27, 11.7, 8.21], "O69": [11.75, 3.27, 4.19], "O70": [9.22, 2.01, 4.72], "O71": [12.84, 6.61, 9.52], "O72": [7.07, 1.95, 2.59], "O73": [10.3, 7.69, 5.16], "O74": [7.84, -1.38, 4.37], "O75": [8.83, 7.29, 0.8], "O76": [4.69, 13.44, 13.09], "O77": [9.98, 12.03, 7.99], "O78": [1.44, 8.76, 0.42], "O79": [9.42, 1.2, 13.67], "O80": [9.31, 9.51, 7.31], "O81": [12.42, 10.51, 11.88], "W82": [10.42, 0.08, 0.76], "W83": [8.84, 8.55, 5.81], "W84": [10.17, 8.3, 1.12], "W85": [11.03, 10.37, 7.79], "W86": [3.24, 5.53, 4.47], "W87": [8.04, 2.96, 0.77], "W88": [10.68, 10.76, 11.52], "W89": [5.53, 9.05, 2.37], "W90": [1.42, 12.69, 8.39], "W91": [2.29, 7.68, 1.8], "W92": [3.25, 9.88, 10.64], "W93": [4.38, 12.97, 6.67], "W94": [8.23, 11.22, 3.16], "W95": [5.67, 1.24, 1.8], "W96": [0.79, 9.82, 12.6], "W97": [4.19, 11.71, 12.94], "W98": [12.21, 4.47, 5.7], "W99": [10.27, 2.46, 3.47], "W100": [3.35, 1.84, 4.35], "W101": [12.07, 7.75, 4.24], "W102": [3.25, 11.8, 3.35], "W103": [0.23, 1.73, 6.3], "W104": [11.56, 11.19, 2.84], "W105": [6.52, 5.95, 2.47], "W106": [3.18, 10.04, 7.29], "W107": [0.15, 7.91, 7.59], "Ce108": [10.35, 13.43, 9.11]}}, "gap_in_hse06_ev": 3.77, "gap_in_r2scan_ev": 2.73, "levels": [{"charges": "0/−1", "above_valence_edge_in_hse06_ev": 2.48, "below_conduction_edge_in_hse06_ev": 1.28, "above_valence_edge_in_r2scan_ev": 1.54}, {"charges": "−1/−2", "above_valence_edge_in_hse06_ev": 1.21, "below_conduction_edge_in_hse06_ev": 2.56, "above_valence_edge_in_r2scan_ev": 0.67}, {"charges": "−2/−3", "above_valence_edge_in_hse06_ev": 3.52, "below_conduction_edge_in_hse06_ev": 0.25, "above_valence_edge_in_r2scan_ev": 2.68, "notes_on_hse06": ["Here a carrier lies mainly on the film's atoms beyond the defect's first neighbours at charge −3, in a trap that the film has anyway or that the defect made."]}, {"charges": "0/−2", "above_valence_edge_in_hse06_ev": 1.84, "below_conduction_edge_in_hse06_ev": 1.92, "above_valence_edge_in_r2scan_ev": 1.1}], "vertical_levels": [{"from_charge": "−1", "to_charge": "−2", "above_valence_edge_in_hse06_ev": 3.07, "below_conduction_edge_in_hse06_ev": 0.69}], "states_in_hse06": [{"charge": "0", "unpaired_electrons": 0, "carriers": "on or beside the defect", "lowest_of_the_charges_tried_at_fermi_levels": "below 1.84 eV", "formation_energy_in_r2scan_ev": -0.5, "bonds_of_the_added_Ce": "O at 1.74, O at 2.36, O at 2.40, O at 2.43, O at 2.51 Å", "new_bonds_between_anions": ["O53–O77 at 1.40 Å"], "other_minima": [{"uncorrected_energy_over_this_in_hse06_ev": 0.17, "unpaired_electrons": 0}, {"uncorrected_energy_over_this_in_hse06_ev": 2.01, "unpaired_electrons": 0}], "unpaired_electrons_tried_in_either_method": [0, 2], "starts": {"HSE06": 3, "r²SCAN": 27}, "largest_force_ev_per_angstrom": 0.017, "relaxed_positions_of_atoms_that_moved_over_0.15_angstrom": {"O1": [1.58, 5.25, 4.68], "O7": [2.85, 13.72, 7.82], "O8": [0.75, 8.0, 2.65], "O10": [9.65, 11.85, 12.49], "O11": [1.41, 9.42, 10.85], "O12": [0.24, 8.58, 5.26], "O13": [5.07, 11.16, 0.28], "O14": [7.25, 4.51, 1.56], "O15": [9.53, 3.1, 2.44], "O16": [4.05, 1.36, 5.69], "O17": [1.73, 8.89, 7.57], "O18": [1.08, 0.45, 6.74], "O21": [11.83, 0.55, 12.7], "O22": [4.02, 8.95, 11.51], "O25": [4.25, 11.62, 11.04], "O26": [11.65, 1.07, 7.92], "O28": [1.99, 11.5, 6.68], "O29": [3.83, 9.46, 5.92], "O30": [6.65, 2.12, 0.29], "O31": [-1.15, 9.33, 7.31], "O33": [1.11, 0.55, 9.48], "O36": [5.57, 8.33, 3.95], "O37": [4.49, 11.59, 7.48], "O38": [1.55, 2.07, 4.57], "O40": [9.89, 9.11, 12.44], "O42": [2.06, 11.69, 9.34], "O43": [6.27, 0.6, 7.12], "O44": [8.93, 3.64, -0.32], "O47": [7.74, 7.34, 6.27], "O48": [10.83, 11.31, 6.47], "O49": [10.89, 0.86, 2.49], "O50": [3.74, 9.62, 8.96], "O53": [10.77, -1.25, 10.35], "O54": [11.71, 0.83, 5.16], "O55": [2.3, 6.22, 0.82], "O58": [10.36, 9.75, 9.85], "O59": [10.75, 4.43, 6.58], "O60": [8.46, 12.25, 1.85], "O61": [3.82, 6.13, 5.97], "O63": [11.53, 16.14, 10.3], "O64": [3.03, 6.98, 3.3], "O70": [9.22, 1.74, 4.78], "O71": [12.71, 6.94, 9.48], "O72": [6.98, 2.09, 2.71], "O75": [8.81, 7.11, 0.92], "O76": [4.51, 13.67, 13.1], "O77": [10.08, 12.01, 8.82], "O79": [9.45, 1.02, 13.82], "O81": [12.19, 10.45, 11.91], "W82": [10.42, -0.1, 0.82], "W85": [10.83, 10.48, 7.94], "W87": [8.22, 2.88, 1.0], "W88": [10.48, 10.46, 11.49], "W90": [1.22, 12.8, 8.25], "W92": [3.18, 10.12, 10.64], "W93": [4.21, 13.21, 6.64], "W97": [4.1, 11.93, 12.93], "W99": [10.46, 2.13, 3.72], "W100": [3.23, 1.9, 4.24], "W103": [-0.09, 1.72, 6.16], "W106": [3.13, 10.22, 7.24], "W107": [0.13, 8.06, 7.51], "Ce108": [11.24, 14.42, 10.16]}}, {"charge": "−1", "unpaired_electrons": 1, "carriers": "on or beside the defect", "formation_energy_in_r2scan_ev": 1.03, "correction_included_in_hse06_ev": -0.05, "bonds_of_the_added_Ce": "O at 1.86, O at 1.92, O at 2.29, O at 2.31, O at 2.36 Å", "atoms_with_most_spin": [{"atom": "O63", "spin": 0.57, "from_the_added_atom_angstrom": 1.9, "bonds": "Ce at 1.86 Å"}, {"atom": "Ce108", "spin": 0.34}], "other_minima": [{"uncorrected_energy_over_this_in_hse06_ev": 0.14, "unpaired_electrons": 1}, {"uncorrected_energy_over_this_in_hse06_ev": 0.92, "unpaired_electrons": 1, "carriers": "some trapped elsewhere in the film"}], "unpaired_electrons_tried_in_either_method": [1], "starts": {"HSE06": 5, "r²SCAN": 17}, "largest_force_ev_per_angstrom": 0.03, "relaxed_positions_of_atoms_that_moved_over_0.15_angstrom": {"O14": [7.05, 4.55, 1.32], "O21": [11.81, 0.79, 12.98], "O26": [12.2, 1.28, 8.53], "O39": [4.1, 2.1, 2.47], "O44": [8.67, 3.59, -0.63], "O53": [11.86, -0.83, 10.79], "O54": [11.73, 0.45, 5.94], "O55": [2.24, 6.22, 0.84], "O63": [12.74, 16.03, 10.81], "O64": [2.98, 7.0, 3.33], "O72": [6.91, 2.1, 2.57], "O79": [9.28, 1.08, 13.78], "W82": [10.29, -0.04, 0.85], "W85": [10.91, 10.57, 7.76], "W103": [0.12, 1.72, 6.53], "Ce108": [11.98, 14.35, 10.61]}}, {"charge": "−2", "unpaired_electrons": 0, "lowest_of_the_charges_tried_at_fermi_levels": "above 1.84 eV and below 3.52 eV", "formation_energy_in_r2scan_ev": 1.7, "correction_included_in_hse06_ev": -0.07, "bonds_of_the_added_Ce": "O at 1.77, O at 2.31, O at 2.35, O at 2.36, O at 2.39 Å", "other_minima": [{"uncorrected_energy_over_this_in_hse06_ev": 0.2, "unpaired_electrons": 0}], "unpaired_electrons_tried_in_either_method": [0, 2], "starts": {"HSE06": 3, "r²SCAN": 13}, "largest_force_ev_per_angstrom": 0.028, "relaxed_positions_of_atoms_that_moved_over_0.15_angstrom": {"O5": [-0.05, 6.37, 6.57], "O6": [12.58, 10.22, 1.28], "O11": [1.65, 9.12, 10.92], "O13": [5.1, 11.05, 0.39], "O14": [7.02, 4.54, 1.32], "O21": [11.66, 0.85, 12.96], "O22": [4.25, 8.77, 11.55], "O23": [7.74, 5.98, 3.63], "O24": [12.69, 12.19, 3.39], "O26": [12.39, 1.46, 8.65], "O34": [12.23, 7.91, 13.0], "O36": [5.65, 8.28, 4.05], "O39": [4.03, 2.1, 2.5], "O40": [10.32, 9.53, 12.67], "O44": [8.61, 3.53, -0.65], "O47": [7.79, 7.41, 6.31], "O53": [12.14, -1.0, 11.08], "O54": [11.68, 0.49, 6.15], "O55": [2.34, 6.19, 0.92], "O63": [13.29, 15.9, 11.35], "O65": [6.24, 7.41, 1.63], "O72": [6.83, 2.13, 2.57], "O76": [4.45, 13.54, 13.1], "O77": [10.12, 12.1, 8.07], "O79": [9.17, 1.03, 13.8], "O81": [12.57, 10.22, 11.73], "W82": [10.22, -0.1, 0.79], "W85": [10.92, 10.62, 7.81], "W88": [10.83, 10.85, 11.45], "W89": [5.53, 9.03, 2.55], "W95": [5.48, 1.32, 1.78], "W100": [3.19, 1.81, 4.39], "W103": [0.16, 1.76, 6.62], "Ce108": [12.24, 14.6, 10.78]}}, {"charge": "−3", "unpaired_electrons": 1, "carriers": "some trapped elsewhere in the film", "lowest_of_the_charges_tried_at_fermi_levels": "above 3.52 eV", "formation_energy_in_r2scan_ev": 4.38, "correction_included_in_hse06_ev": -0.19, "bonds_of_the_added_Ce": "O at 1.77, O at 2.28, O at 2.35, O at 2.37, O at 2.38 Å", "atoms_with_most_spin": [{"atom": "W104", "spin": 0.41, "from_the_added_atom_angstrom": 6.2, "bonds": "O at 1.68, O at 1.90, O at 1.95, O at 1.99, O at 1.99, O at 2.36 Å"}, {"atom": "W101", "spin": 0.17, "from_the_added_atom_angstrom": 9.0, "bonds": "O at 1.74, O at 1.85, O at 1.88, O at 1.93, O at 2.01, O at 2.10 Å"}, {"atom": "W96", "spin": 0.11, "from_the_added_atom_angstrom": 6.0, "bonds": "O at 1.81, O at 1.84, O at 1.89, O at 1.92, O at 1.95, O at 2.08 Å"}], "other_minima": [{"uncorrected_energy_over_this_in_hse06_ev": 0.17, "unpaired_electrons": 1}], "unpaired_electrons_tried_in_either_method": [1], "starts": {"HSE06": 3, "r²SCAN": 11}, "largest_force_ev_per_angstrom": 0.016, "relaxed_positions_of_atoms_that_moved_over_0.15_angstrom": {"O4": [10.87, 12.21, 1.25], "O5": [-0.05, 6.37, 6.6], "O6": [12.62, 10.2, 1.28], "O9": [7.08, 9.94, 2.31], "O10": [9.46, 11.98, 12.35], "O11": [1.68, 9.11, 10.9], "O13": [5.1, 11.09, 0.37], "O14": [7.01, 4.55, 1.32], "O16": [4.12, 1.3, 5.75], "O20": [4.9, 13.24, 2.43], "O21": [11.51, 0.87, 12.93], "O22": [4.29, 8.82, 11.53], "O23": [7.77, 5.98, 3.64], "O24": [12.69, 12.22, 3.34], "O26": [12.34, 1.46, 8.69], "O30": [6.28, 2.19, 0.18], "O34": [12.23, 7.88, 13.02], "O36": [5.65, 8.3, 4.08], "O38": [1.5, 1.9, 4.95], "O39": [3.96, 2.11, 2.48], "O40": [10.31, 9.49, 12.66], "O44": [8.6, 3.51, -0.64], "O47": [7.77, 7.39, 6.34], "O53": [12.14, -1.02, 11.13], "O54": [11.65, 0.52, 6.18], "O63": [13.24, 15.86, 11.41], "O65": [6.23, 7.4, 1.66], "O72": [6.76, 2.17, 2.58], "O74": [7.96, -1.38, 4.49], "O76": [4.4, 13.57, 13.09], "O79": [9.08, 1.01, 13.82], "O81": [12.57, 10.17, 11.71], "W82": [10.15, -0.15, 0.78], "W85": [10.9, 10.62, 7.81], "W87": [7.93, 2.84, 0.76], "W88": [10.83, 10.81, 11.45], "W89": [5.54, 9.03, 2.57], "W94": [8.31, 11.17, 3.28], "W95": [5.43, 1.36, 1.77], "W100": [3.15, 1.81, 4.4], "W103": [0.11, 1.81, 6.65], "Ce108": [12.17, 14.58, 10.83]}}]}